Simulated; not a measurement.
{"formula": "Ni3Co3Se8", "space_group": "R-3m", "property": "electric field gradients and quadrupole couplings", "method": {"name": "r²SCAN", "program": "our DFT code", "known_error": "In our tests on 74 crystals, 83 quadrupole couplings of various elements lay typically 10% from the measured ones, and within 25% four times in five, though small ones can be far off."}, "notes": ["The gradients are for atoms at rest. Vzz is the tensor's principal value of largest size. A coupling is the size of eQVzz/h, for the isotope's tabulated quadrupole moment Q (Stone, IAEA, INDC(NDS)-0833, 2021). A site's number counts its element's sites in the structure's order."], "caution": "Some of these results are doubtful; see the notes after them.", "structure": {"cell": {"a": 6.944, "c": 17.152}, "sites": [["Ni", "3a", 0, 0, 0], ["Ni", "6c", 0, 0, 0.3744], ["Co", "9d", 0.5, 0, 0.5], ["Se", "6c", 0, 0, 0.2406], ["Se", "18h", 0.1556, 0.8444, 0.0876]], "relaxed_in": "r²SCAN", "starting_structure": "a calculated one from the Alexandria database"}, "values": {"sites": {"Ni1": {"Vzz_1e21_V_per_m2": -2.21, "asymmetry": 0.0, "isotope": "61Ni", "quadrupole_coupling_size_MHz": 8.67, "highest_NQR_line_MHz": 4.33}, "Ni2": {"Vzz_1e21_V_per_m2": 1.09, "asymmetry": 0.0, "isotope": "61Ni", "quadrupole_coupling_size_MHz": 4.26, "highest_NQR_line_MHz": 2.13}, "Co": {"Vzz_1e21_V_per_m2": -2.8, "asymmetry": 0.17, "Vzz_axis": "at 51° to its shortest bond (to Se)", "isotope": "59Co", "quadrupole_coupling_size_MHz": 28.4, "highest_NQR_line_MHz": 6.08}, "Se1": {"Vzz_1e21_V_per_m2": 0.51, "asymmetry": 0.0}, "Se2": {"Vzz_1e21_V_per_m2": 5.97, "asymmetry": 0.03}}}, "ground_state": {"method": "r²SCAN", "program": "our DFT code", "energy_above_hull_meV_per_atom": 0, "magnetic_order": "none"}, "notes_on_the_results": {"notes": ["By Löwdin's projections, Co's d orbitals hold 7.85 electrons, and dxy + dx²−y² − (dxz + dyz)/2 − dz² is −0.09, with z along the axis of Vzz. These counts move charge from anions to cations, so they compare only between sites with like neighbours, and to about 0.03 electron. A positive imbalance makes Vzz more positive, but uneven p orbitals, which aren't counted, often outweigh it.", "The gradient at Ni1 and Ni2 is less sure than the known error says. In our repeats of gradients over 0.3 × 10²¹ V/m² that passed our other checks, our DFT code's and VASP's sizes differed by over a quarter at 17 of 48 sites of Ni and 12 of 44 of Ir, against 4% of all others.", "At Ni1, Ni2, Se1 and Se2, a coarser mesh of k-points may change the gradient by up to a quarter, or by 0.04 × 10²¹ V/m² where it is small."]}, "run_times": {"this_property": ["Our DFT code, r²SCAN single point with electric field gradients (14 atoms, 9×9×9 k-mesh): 22 s on 16 vCPUs (Intel Xeon).", "Our DFT code, r²SCAN single point with electric field gradients (14 atoms, 7×7×7 k-mesh): 52 s on 4 vCPUs (Intel Xeon).", "Our DFT code, r²SCAN single point (14 atoms, 7×7×7 k-mesh): 73 s on 4 vCPUs (Intel Xeon).", "Together these used 14 vCPU-minutes."]}}